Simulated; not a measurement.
{"formula": "LiBa3Re2O9", "space_group": "P-3m1", "property": "Bader charges", "method": {"name": "r²SCAN, with Bader's analysis of the density", "program": "our DFT code", "known_error": "In our tests on over 100 crystals, our DFT code's and VASP's mean charges of an element differed by 0.01 e in the median, and by about 0.3 e at most, in perchlorates, where our DFT code's match a calculation with all the electrons."}, "notes": ["A Bader charge is not an oxidation state: in a salt it's usually smaller, and in an alloy it also counts how the atoms share the space.", "Our own script averages the atoms' charges, and gives any maximum of the density on a bond between two like atoms of a non-metal or metalloid to those atoms.", "Electrons between the atoms, as in an electride, count as an atom's unless the density has a maximum there.", "The values leave out spin–orbit coupling.", "The remaining notes are on the crystal's structure and ground state.", "Without a U, r²SCAN can turn an insulating oxide or halide with moments into a metal.", "The magnetic orders were compared without spin–orbit coupling, which is strong on Re, and can change which is lowest.", "r²SCAN can give a metal moments that are too large, or that the real one lacks, and can choose the wrong order."], "caution": "The crystal's structure or ground state is in some doubt; see the notes after the results.", "values": {"mean_charges_e": {"Li": 0.92, "Ba": 1.6, "Re": 2.62, "O": -1.22}, "mean_basin_volumes_Å3": {"Li": 3.2, "Ba": 21.1, "Re": 9.7, "O": 12.6}}, "structure": {"cell": {"a": 5.712, "c": 7.049}, "sites": [["Li", "1a", 0, 0, 0], ["Ba", "1b", 0, 0, 0.5], ["Ba", "2d", "1/3", "2/3", 0.1524], ["Re", "2d", "1/3", "2/3", 0.665], ["O", "3f", 0.5, 0, 0.5], ["O", "6i", 0.1765, 0.8235, 0.8152]], "relaxed_in": "r²SCAN", "starting_structure": "a calculated one from the Alexandria database"}, "ground_state": {"method": "r²SCAN", "program": "our DFT code", "energy_above_hull_meV_per_atom": 14, "magnetic_order": "antiferromagnetic"}, "notes_on_the_results": {"notes": ["The remaining notes are on the crystal's structure and ground state.", "In its magnetic order, a distortion strains the crystal by up to 0.3%, which is averaged out in the structure that is given.", "Spin–orbit coupling takes the ground state's density of states at the Fermi level from 0.13 to 0.21 per eV per atom."]}, "run_times": {"this_property": ["Our DFT code, r²SCAN single point with Bader charges (30 atoms, 288 k-points, spin-polarised): 66 s on 16 vCPUs (AMD EPYC)."]}}